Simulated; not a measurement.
{"series": "Loss of a proton from M(V) with 1 × acetate, at a net charge of −1", "what_changes": "the element M", "about": "These values are gathered from the members' own records, and the series may have further members that aren't given here. A pair of members is compared in the methods that have both. The methods disagree on it if two put it in opposite orders, each by more than any stated margin, and it's otherwise too close to tell if one is within that margin. Signs are counted likewise. A percentage is null where the mean size is within the margin. Agreement between methods doesn't show that they're right.", "quantities": [{"quantity": "pKa, with 12 outer waters", "methods_and_checks": ["Single points in def2-TZVPD and SMD water, with any CCSD(T) in a local approximation (DLPNO) and near its basis limit, on B3LYP-D4's structures and vibrations of the lowest forms that a learned potential proposed, at 25 °C. Any CCSD(T) has ωB97M-V's outer waters. All methods share their arrangements, which scatter by about 6 kJ/mol a solute, so small differences between members may be chance. Against 183 pKa values of complexes and oxoacids that were measured, or follow from measured constants, ωB97M-V's values with 12 outer waters were 1.6 powers of ten off on average (26% of their mean size), with a mean error of −0.3. The other methods' average misses were: PBE0-D3(BJ) 2.2, r²SCAN-D4 2.6, CCSD(T) 2.1 (on 81). Between like-charged cases that differ only in the ion or the ligand, the 1548 changes were off by 55% of their measured mean size, and 90% of the 1221 of a power of ten or more had the right sign. Within one oxidation state, the 563 changes were off by 80% of their measured mean size, and 85% of the 362 of a power of ten or more had the right sign. The check of ωB97M-V, whose marks were 2 powers of ten, 50% and 85%, was missed. ", {"for": ["Ta"], "about": "The local approximation can err more for a metal's oxo ions than for other species. On seven such reactions it was within 0.04 eV of canonical CCSD(T) for four, and off by 1.0, 2.2 and 2.3 powers of ten for the rest, the last being for HMnO₄'s pKa with no outer waters, which it puts at −2.0 against the canonical −4.3 (about 50% off)."}], "members": [{"member": "As", "note": "[AsO₂(C₂H₃O₂)(OH)]⁻ ⇌ [AsO₃(C₂H₃O₂)]²⁻ + H⁺. Its record lists a doubt.", "ωB97M-V": 7.8, "PBE0-D3(BJ)": 7.6, "r²SCAN-D4": 6.8, "CCSD(T)": 8.7}, {"member": "Ta", "note": "[Ta(C₂H₃O₂)(OH)₅]⁻ ⇌ [TaO(C₂H₃O₂)(OH)₄]²⁻ + H⁺.", "ωB97M-V": 8.6, "PBE0-D3(BJ)": 7.2, "r²SCAN-D4": 7.5, "CCSD(T)": 6.0}], "agreement": {"margin": 0.5, "all methods": {"on_each_member's_sign": {"agree": 2, "disagree": 0}, "on_each_pair's_order": {"agree": 0, "disagree": 1}}, "PBE0-D3(BJ) against ωB97M-V": {"on_each_member's_sign": {"agree": 2, "disagree": 0}, "on_each_pair's_order": {"agree": 0, "disagree": 0, "too_close_to_tell": 1}, "mean_difference": -0.8, "mean_absolute_difference_as_percent_of_the_mean_size": 9.8, "mean_absolute_difference_in_changes_between_members_as_percent_of_their_mean_size": 150.0}, "r²SCAN-D4 against ωB97M-V": {"on_each_member's_sign": {"agree": 2, "disagree": 0}, "on_each_pair's_order": {"agree": 1, "disagree": 0}, "mean_difference": -1.05, "mean_absolute_difference_as_percent_of_the_mean_size": 12.8, "mean_absolute_difference_in_changes_between_members_as_percent_of_their_mean_size": 12.5}, "CCSD(T) against ωB97M-V": {"on_each_member's_sign": {"agree": 2, "disagree": 0}, "on_each_pair's_order": {"agree": 0, "disagree": 1}, "mean_difference": -0.85, "mean_absolute_difference_as_percent_of_the_mean_size": 21.3, "mean_absolute_difference_in_changes_between_members_as_percent_of_their_mean_size": 437.5}}}, {"quantity": "pKa, with no outer waters", "methods_and_checks": ["Single points in def2-TZVPD and SMD water, with any CCSD(T) in a local approximation (DLPNO) and near its basis limit, on B3LYP-D4's structures and vibrations of the lowest forms that a learned potential proposed, at 25 °C. Each species' form was chosen by ωB97M-V, allowing for outer waters, and so needn't be its lowest without them, or in another method. Against 184 pKa values of complexes and oxoacids that were measured, or follow from measured constants, ωB97M-V's values with no outer waters were 3.7 powers of ten off on average (61% of their mean size), with a mean error of −1.6. The other methods' average misses were: PBE0-D3(BJ) 3.7, r²SCAN-D4 3.6, LC-ωPBE-D3(BJ) 3.8, CCSD(T) 4.3 (on 98). Between like-charged cases that differ only in the ion or the ligand, the 1583 changes were off by 91% of their measured mean size, and 87% of the 1256 of a power of ten or more had the right sign. Within one oxidation state, the 564 changes were off by 118% of their measured mean size, and 85% of the 363 of a power of ten or more had the right sign. The check of ωB97M-V, whose marks were 2 powers of ten, 50% and 85%, was missed. ", {"for": ["Ta"], "about": "The local approximation can err more for a metal's oxo ions than for other species. On seven such reactions it was within 0.04 eV of canonical CCSD(T) for four, and off by 1.0, 2.2 and 2.3 powers of ten for the rest, the last being for HMnO₄'s pKa with no outer waters, which it puts at −2.0 against the canonical −4.3 (about 50% off)."}], "members": [{"member": "As", "note": "[AsO₂(C₂H₃O₂)(OH)]⁻ ⇌ [AsO₃(C₂H₃O₂)]²⁻ + H⁺. Its record lists a doubt.", "ωB97M-V": 11.2, "PBE0-D3(BJ)": 13.6, "r²SCAN-D4": 12.7, "LC-ωPBE-D3(BJ)": 13.5, "CCSD(T)": 13.8}, {"member": "Ta", "note": "[Ta(C₂H₃O₂)(OH)₅]⁻ ⇌ [TaO(C₂H₃O₂)(OH)₄]²⁻ + H⁺.", "ωB97M-V": 8.7, "PBE0-D3(BJ)": 11.6, "r²SCAN-D4": 10.7, "LC-ωPBE-D3(BJ)": 11.7, "CCSD(T)": 7.8}], "agreement": {"margin": 0.5, "all methods": {"on_each_member's_sign": {"agree": 2, "disagree": 0}, "on_each_pair's_order": {"agree": 1, "disagree": 0}}, "PBE0-D3(BJ) against ωB97M-V": {"on_each_member's_sign": {"agree": 2, "disagree": 0}, "on_each_pair's_order": {"agree": 1, "disagree": 0}, "mean_difference": 2.65, "mean_absolute_difference_as_percent_of_the_mean_size": 26.6, "mean_absolute_difference_in_changes_between_members_as_percent_of_their_mean_size": 20.0}, "r²SCAN-D4 against ωB97M-V": {"on_each_member's_sign": {"agree": 2, "disagree": 0}, "on_each_pair's_order": {"agree": 1, "disagree": 0}, "mean_difference": 1.75, "mean_absolute_difference_as_percent_of_the_mean_size": 17.6, "mean_absolute_difference_in_changes_between_members_as_percent_of_their_mean_size": 20.0}, "LC-ωPBE-D3(BJ) against ωB97M-V": {"on_each_member's_sign": {"agree": 2, "disagree": 0}, "on_each_pair's_order": {"agree": 1, "disagree": 0}, "mean_difference": 2.65, "mean_absolute_difference_as_percent_of_the_mean_size": 26.6, "mean_absolute_difference_in_changes_between_members_as_percent_of_their_mean_size": 28.0}, "CCSD(T) against ωB97M-V": {"on_each_member's_sign": {"agree": 2, "disagree": 0}, "on_each_pair's_order": {"agree": 1, "disagree": 0}, "mean_difference": 0.85, "mean_absolute_difference_as_percent_of_the_mean_size": 17.6, "mean_absolute_difference_in_changes_between_members_as_percent_of_their_mean_size": 140.0}}}]}